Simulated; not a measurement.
{"formula": "Y2Pd3CuGa4", "space_group": "P-4m2", "property": "orbital make-up of the electronic states", "method": {"name": "r²SCAN, with Löwdin's projections of the states", "program": "our DFT code", "known_error": "In our tests on 61 crystals, our DFT code and VASP agreed within 0.05 eV on a centre and 1 point on a share nine times in ten, but another choice of orbitals often changes a share by 10 to 60% of itself, and typically moves a centre by 0.1 eV, or by 0.3 for an early metal's d and 0.7 for a metal's p."}, "notes": ["Our DFT code projects the states on free atoms' orbitals, made orthogonal by Löwdin's method, and our own script averages over energy, so counts and shares are approximate.", "A shell's centre is the mean energy of the middle 80% of its filled states, over all its element's atoms, and its marks are the means around their 10% and 90% points. Its count includes its share of the bonds, so a formally empty shell has one too.", "Energies are from the Fermi level, and states are counted down to −12 eV, or −17 for Y 4d, Ga 4s and Ga 4p. A shell may have gaps between its marks, so its centre is a mean and needn't be a level. Weight in a distant band can pull a mark far out, and the centre too.", "Densities of states are of both spins, and are converged to about 5%, except beside narrow peaks and in dips. Those at the Fermi level are averaged over about 0.1 eV, so beside a steep edge they take in its tail.", "The rest of the states lies in shells that aren't named, such as most elements' outer s, or in no orbital, as between the atoms. Most metals' empty p shells aren't projected on, so their neighbours' counts and shares take in part of that weight.", "The d shell of Y is wide enough to take in part of the neighbours' states, so its weight in the filled states and at the Fermi level can be too high."], "values": {"filled_shells": {"Y 4d": {"electrons_per_atom": 1.9, "centre_eV": -2.35, "lower_mark_eV": -6.6, "upper_mark_eV": -0.2}, "Pd 4d": {"electrons_per_atom": 9.2, "centre_eV": -3.63, "lower_mark_eV": -5.0, "upper_mark_eV": -2.2}, "Cu 3d": {"electrons_per_atom": 9.7, "centre_eV": -3.17, "lower_mark_eV": -4.1, "upper_mark_eV": -2.5}, "Ga 4s": {"electrons_per_atom": 1.2, "centre_eV": -6.76, "lower_mark_eV": -8.9, "upper_mark_eV": -1.7}, "Ga 4p": {"electrons_per_atom": 2.3, "centre_eV": -2.88, "lower_mark_eV": -6.2, "upper_mark_eV": -0.4}}, "states_at_the_fermi_level_per_eV_per_atom": 0.59, "mean_states_per_eV_per_atom_in_ranges_from_the_fermi_level": {"−1.5 to 0 eV": 0.5, "−0.3 to 0 eV": 0.58, "0 to 0.3 eV": 0.53, "0 to 1.5 eV": 0.42}, "shares_at_the_fermi_level_percent": {"Ga 4p": 41, "Y 4d": 32, "Pd 4d": 14, "Ga 4s": 4, "Cu 3d": 2, "the rest": 7}, "states_at_the_fermi_level_per_eV_per_atom_of_its_element": {"Y 4d": 0.95, "Pd 4d": 0.27, "Cu 3d": 0.14, "Ga 4s": 0.055, "Ga 4p": 0.6}}, "structure": {"cell": {"a": 4.162, "c": 10.428}, "sites": [["Y", "2g", 0, 0.5, 0.249], ["Pd", "1a", 0, 0, 0], ["Pd", "2g", 0, 0.5, 0.6376], ["Cu", "1b", 0.5, 0.5, 0], ["Ga", "1c", 0.5, 0.5, 0.5], ["Ga", "1d", 0, 0, 0.5], ["Ga", "2g", 0, 0.5, 0.8723]], "relaxed_in": "r²SCAN", "starting_structure": "a calculated one from the Alexandria database"}, "ground_state": {"method": "r²SCAN", "program": "our DFT code", "energy_above_hull_meV_per_atom": 36, "magnetic_order": "none"}, "notes_on_the_results": {"notes": ["Within 1.5 eV of the Fermi level the density of states, per eV and atom and averaged over about 0.1 eV, is highest (0.60) at +0.05 eV. Within 1.5 eV of the Fermi level it is lowest (0.31) at +1.15 eV."]}, "run_times": {"this_property": ["Our DFT code, r²SCAN single point with density of states (10 atoms, 324 k-points, 1,792-point k-mesh for the density of states): 38 s on 16 vCPUs (AMD EPYC)."]}}